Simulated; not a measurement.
{"formula": "LiEuVF6", "space_group": "C2/c", "property": "magnetic ground state among collinear orders", "method": {"name": "r²SCAN+U (U = 1 eV on V)", "program": "dft", "known_error": "On oxides and halides with a U in our tests, it told rightly whether a magnet has a net moment or is an antiferromagnet in 158 of 184, missed measured ordered moments by 0.3 μB on average, and gave an order to 10 of 11 that really have none. Its competing phases and elements may have used any of our builds. Put on one zero, their energies agreed within 0.13 meV per atom in nine of ten, but about one magnetic run in fifty ended in another state."}, "notes": ["The moments are spins alone, and a site's is that within a sphere whose radius is about 0.4 of its atom's shortest bond.", "The polarisation is averaged over about 0.1 eV.", "The crystal's structure is within 0.1 Å of space group P-31c.", "r²SCAN can make the volume of a compound of divalent Eu 5% too small.", "With a U, an order of the d orbitals can distort a crystal far more than it really does."], "caution": "Some of these results are doubtful; see the notes after them.", "values": {"magnetic_order": "ferromagnetic", "kind_of_order_is_decided_in_this_method": true, "net_moment_μB_per_formula_unit": 9.0, "magnetisation_T": 0.88, "site_moments_μB": {"Eu": 6.44, "V": 1.82}, "spin_polarisation_at_fermi_level_percent": 100, "whole_band_gap_of_the_insulating_spin_eV": 8.08, "list_of_orders": [{"order": "parallel spins", "energy_meV_per_magnetic_atom": 0}, {"order": "spins opposed in half of the V–V pairs at 5.18 Å, half at 5.91 Å, none of the Eu–Eu pairs at 5.12 Å and 1/4 of the Eu–V pairs at 3.93 Å", "energy_meV_per_magnetic_atom": 4.5}, {"order": "spins opposed in half of the V–V pairs at 5.18 Å, half at 5.91 Å, all of the Eu–Eu pairs at 5.12 Å and 1/4 of the Eu–V pairs at 3.93 Å", "energy_meV_per_magnetic_atom": 6.3}, {"order": "spins opposed in all of the V–V pairs at 5.18 Å, all at 5.91 Å, none of the Eu–Eu pairs at 5.12 Å and half of the Eu–V pairs at 3.93 Å", "energy_meV_per_magnetic_atom": 10.0}, {"order": "Eu opposed to V (spins opposed in none of the V–V pairs at 5.18 Å, none at 5.91 Å, none of the Eu–Eu pairs at 5.12 Å and all of the Eu–V pairs at 3.93 Å)", "energy_meV_per_magnetic_atom": 33}]}, "structure": {"cell": {"a": 5.203, "b": 8.961, "c": 10.242, "beta": 90.4}, "sites": [["Li", "4e", 0, 0.3331, 0.25], ["Eu", "4a", 0, 0, 0], ["V", "4e", 0, 0.6676, 0.25], ["F", "8f", 0.1398, 0.4974, 0.8586], ["F", "8f", 0.1763, 0.1814, 0.8591], ["F", "8f", 0.1834, 0.1785, 0.3585]], "relaxed_in": "r²SCAN+U (U = 1 eV on V)", "starting_structure": "a guess, made by putting other elements into another crystal's structure, and relaxing or resizing it with learned potentials"}, "ground_state": {"method": "r²SCAN+U", "program": "dft", "energy_above_hull_meV_per_atom": 36}, "notes_on_the_results": {"notes": ["By their coarse meshes of k-points, the list's energies can be several meV off.", "The crystal's relaxation began in space group P-31c with 18 atoms in the primitive cell, and didn't keep that symmetry.", "This is the lowest state found from 20 collinear starts. The list's distances and energies, per Eu or V atom, are from rougher runs with fewer k-points, on one structure close to the final one. With the two compared states relaxed and with the full k-points, the best other state lies 4.5 meV per Eu or V atom higher. The list leaves out further states, from +11.8 up.", "The starting structure's symmetry leaves electrons in a partly filled degenerate level, so strains that split it were tried too, and led to this state.", "Parallel spins gain 12.5 meV per Eu or V atom on leaving the crystal's symmetry, under which the electrons share a degenerate level's orbitals equally. That comes from filling some of those orbitals rather than others, together with the distortion, and mostly from the filling if the atoms hardly move.", "The electrons with a U may settle in several states, and this is the lowest that a search found in this cell. The orbitals with a U have less symmetry than the starting structure, and the atoms were free to follow.", "It is a half-metal, with its gap in the minority spin. r²SCAN puts europium's filled 4f states too high, which often closes a gap, and then makes its magnetic order and spin polarisation unreliable. In that functional the crystal's electrons nearly fill whole bands, so the real one may well be a semiconductor."]}}